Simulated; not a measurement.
{"formula": "GaOsO4", "space_group": "I4_1md", "property": "orbital make-up of the electronic states", "method": {"name": "r²SCAN, with Löwdin's projections of the states", "program": "our DFT code", "known_error": "In our tests on 61 crystals, our DFT code and VASP agreed within 0.05 eV on a centre and 1 point on a share nine times in ten, but another choice of orbitals often changes a share by 10 to 60% of itself, and typically moves a centre by 0.1 eV, or by 0.3 for an early metal's d and 0.7 for a metal's p."}, "notes": ["Our DFT code projects the states on free atoms' orbitals, made orthogonal by Löwdin's method, and our own script averages over energy, so counts and shares are approximate.", "A shell's centre is the mean energy of the middle 80% of its filled states, over all its element's atoms, and its marks are the means around their 10% and 90% points. Its count includes its share of the bonds, so a formally empty shell has one too.", "What a shell has below the lowest energy that is counted, as in the 2s bands of N, O and F, is left out, so its count can be short.", "Energies are from the Fermi level, and states are counted down to −12 eV, or −17 for Ga 4s. A shell may have gaps between its marks, so its centre is a mean and needn't be a level. Weight in a distant band can pull a mark far out, and the centre too.", "Densities of states are of both spins, and are converged to about 5%, except beside narrow peaks and in dips. Those at the Fermi level are averaged over about 0.1 eV, so beside a steep edge they take in its tail.", "The rest of the states lies in shells that aren't named, such as most elements' outer s, or in no orbital, as between the atoms. Most metals' empty p shells aren't projected on, so their neighbours' counts and shares take in part of that weight.", "These states are calculated without spin–orbit coupling, which would split Os 5d.", "The remaining notes are on the crystal's structure and ground state.", "The ground state's two gaps alone don't show whether spin–orbit coupling has inverted the bands.", "Without a U, r²SCAN can turn an insulating oxide or halide with moments into a metal.", "The magnetic orders were compared without spin–orbit coupling, which is strong on Os, and can change which is lowest.", "r²SCAN can give a metal moments that are too large, or that the real one lacks, and can choose the wrong order."], "structure": {"cell": {"a": 6.422, "c": 6.061}, "sites": [["Ga", "4a", 0, 0, 0], ["Os", "4a", 0, 0, 0.4896], ["O", "8b", 0, 0.1968, 0.2493], ["O", "8b", 0, 0.1942, 0.7397]], "relaxed_in": "r²SCAN", "starting_structure": "a calculated one, made by putting other elements into a structure from the Materials Project or the Crystallography Open Database and relaxing it with the learned potential PET-OMat"}, "values": {"filled_shells": {"Ga 4s": {"electrons_per_atom": 0.5, "centre_eV": -7.56, "lower_mark_eV": -9.2, "upper_mark_eV": -3.3}, "Ga 4p": {"electrons_per_atom": 0.7, "centre_eV": -5.78, "lower_mark_eV": -8.1, "upper_mark_eV": -2.9}, "Os 5d": {"electrons_per_atom": 5.3, "centre_eV": -4.79, "lower_mark_eV": -8.3, "upper_mark_eV": -0.8}, "O 2p": {"electrons_per_atom": 4.9, "centre_eV": -4.62, "lower_mark_eV": -7.9, "upper_mark_eV": -2.0}}, "states_at_the_fermi_level_per_eV_per_atom": 0.031, "mean_states_per_eV_per_atom_in_ranges_from_the_fermi_level": {"−1.5 to 0 eV": 0.27, "−0.3 to 0 eV": 0.1, "0 to 0.3 eV": 0.11, "0 to 1.5 eV": 0.33}, "shares_at_the_fermi_level_percent": {"Os 5d": 57, "O 2p": 38, "Ga 4s": 3, "the rest": 2}, "states_at_the_fermi_level_per_eV_per_atom_of_its_element": {"Ga 4s": 0.006, "Ga 4p": 0.0, "Os 5d": 0.11, "O 2p": 0.018}}, "ground_state": {"method": "r²SCAN", "program": "our DFT code", "energy_above_hull_meV_per_atom": 4, "magnetic_order": "antiferromagnetic"}, "notes_on_the_results": {"notes": ["Within 1.5 eV of the Fermi level the density of states, per eV and atom and averaged over about 0.1 eV, is highest (0.81) at +1.25 eV. It stays above half of that from +1.02 to +1.38 eV. Within 1.5 eV of the Fermi level it is lowest (0.031) at the Fermi level."]}, "run_times": {"this_property": ["Our DFT code, r²SCAN single point with density of states (12 atoms, 8×8×8 k-mesh, 15×15×15 k-mesh for the density of states, spin-polarised): 2.2 min on 16 vCPUs (Intel Xeon)."]}}